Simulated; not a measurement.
{"formula": "Ti3PtN", "space_group": "Imma", "property": "optical response and colour of a metal", "method": {"name": "r²SCAN", "program": "dft", "known_error": "In our tests on 21 metals, its reflectance near 633 nm missed the measured one by 4 percentage points in the median, but by 19 to 28 in copper, TiN and AuAl₂, and in an earlier test by 38 in VN."}, "notes": ["The spectrum is that of independent particles, without local fields or spin–orbit coupling. The free electrons' damping isn't calculated, but taken as 0.1 eV. The transitions between bands are smeared by 0.1 eV, and their lifetimes, which would smooth peaks and dips, are left out.", "A reflectance is a flat surface's at normal incidence, and the colour is that of its mirror reflection in daylight. They and ε are means over polarisations. The film is free-standing and has that mean ε, and the sunlight is AM1.5G. The sphere is far smaller than the wavelength, and a value for a range is a mean over photon energy. The dip is the lowest clear local minimum from 390 to 750 nm, and its place is only rough.", "The lowest plasmon is taken as the first energy at which ε₁ rises through zero with an ε₂ under 2, or under 5 if that zero is sharp. The strongest peak of energy loss can lie far higher. Over 8 eV ε₁ often grazes zero, so the plasmon can be many eV wide, and another zero could have counted. Its energy hasn't been tested against measurement."], "structure": {"cell": {"a": 5.777, "b": 8.132, "c": 5.802}, "sites": [["Ti", "4e", 0, 0.25, 0.0586], ["Ti", "8g", 0.25, 0.5319, 0.25], ["Pt", "4e", 0, 0.25, 0.5029], ["N", "4a", 0, 0, 0]], "relaxed_in": "r²SCAN", "starting_structure": "a calculated one from the Open Quantum Materials Database"}, "values": {"unscreened_plasma_energy_of_free_electrons_eV": 2.35, "least_unscreened_plasma_energy_over_polarisations_eV": 1.95, "polarisation_of_plasmon_and_onset": "along c", "lowest_plasmon_eV": 13.69, "interband_onset_eV": null, "reflectance_percent": {"450 nm": 44, "550 nm": 48, "633 nm": 51, "650 nm": 51}, "permittivity_at_633_nm": {"ε1": 4.2, "ε2": 20}, "dip_in_reflectance": {"wavelength_nm": 440, "reflectance_percent": 44}, "interband_ε2": {"0.5 eV": 42, "0.75 eV": 44, "1 eV": 35, "1.25 eV": 33, "1.5 eV": 26, "2 eV": 20, "3 eV": 16, "5 eV": 10}, "colour_CIELAB": {"L*": 75, "a*": 2, "b*": 4, "C*": 5}, "sunlight_absorbed_by_an_opaque_piece_percent": 46, "daylight_through_a_10_nm_film_percent": 26, "width_of_hyperbolic_range_eV": 0.0, "absorption_of_a_small_sphere_in_water_um2_per_um3": {"400 to 700 nm": 13, "700 to 1350 nm": 4.9}, "mean_interband_ε2_from_800_to_2500_nm": 36}, "ground_state": {"method": "r²SCAN", "program": "dft", "energy_above_hull_meV_per_atom": 0, "magnetic_order": "none"}, "notes_on_the_results": {"notes": ["The free electrons' plasma energy is 2.35 eV (2.3 along a, 1.9 along b and 2.7 along c). The plasmon is given for light polarised along c, where the crystal conducts best. That polarisation's ε₁ first rises through zero at 0.44 eV, but with an ε₂ of 54 that is too damped to count as a plasmon. The lowest zero that is sharp, or has little loss, is the plasmon at 13.69 eV.", "Up to 8 eV, the mean ε₂ of the transitions between bands has a local peak of 14 at 5.8 eV. For light polarised along c, the ε₂ of the transitions between bands is already over 1 at 0.3 eV, the lowest energy that is looked at, so no onset is given. A clear window, in which it stays under 1 just above the plasmon, is looked for only where the plasmon lies under 5 eV.", "At 633 nm, depending on the polarisation, it reflects 55% along a, 48% along b and 51% along c, a contrast of 6 points by the unrounded values.", "The absorption of a small sphere of it in water has no strong, clear peak between 0.5 and 5 eV, but rises to 44 μm² per μm³ by 5 eV. The sphere's plasmon needs ε₁ near −3.5 and a small ε₂.", "From 3.32 eV to 3.95 eV, ε₁ is negative for one polarisation and positive for another, and that is the widest of several such stretches. But to count as hyperbolic it has to be larger in size than ε₂ in both, and no such range is 0.05 eV wide. Within that stretch it comes nearest at 3.60 eV, where ε is 0.72 + 13i along a, −0.87 + 12i along b and −0.39 + 13i along c."]}, "run_times": {"this_property": ["r²SCAN single point with independent-particle optics (10 atoms, 432 k-points, 143 bands, k·p interpolation between the k-points): 2.0 min on 4 vCPUs (Intel Xeon)."]}}